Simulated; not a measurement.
{"formula": "Sr2Pd5Si3", "space_group": "Ibam", "property": "Bader charges", "method": {"name": "r²SCAN, with Bader's analysis of the density", "program": "our DFT code", "known_error": "In our tests on over 100 crystals, our DFT code's and VASP's mean charges of an element differed by 0.01 e in the median, and by about 0.3 e at most, in perchlorates, where our DFT code's match a calculation with all the electrons."}, "notes": ["Sites are numbered by element in the order of the structure's list, and are given only where an element's atoms differ by 0.05 e or more.", "A Bader charge is not an oxidation state: in a salt it's usually smaller, and in an alloy it also counts how the atoms share the space.", "Our own script averages the atoms' charges, and gives any maximum of the density on a bond between two like atoms of a non-metal or metalloid to those atoms.", "Electrons between the atoms, as in an electride, count as an atom's unless the density has a maximum there."], "structure": {"cell": {"a": 9.528, "b": 12.553, "c": 6.359}, "sites": [["Sr", "8j", 0.247, 0.3676, 0], ["Pd", "4a", 0, 0, 0.25], ["Pd", "8g", 0, 0.2288, 0.25], ["Pd", "8j", 0.125, 0.6091, 0], ["Si", "4b", 0.5, 0, 0.25], ["Si", "8j", 0.1208, 0.1206, 0]], "relaxed_in": "r²SCAN", "starting_structure": "a calculated one from the Alexandria database"}, "values": {"mean_charges_e": {"Sr": 1.42, "Pd": -0.84, "Si": 0.45}, "charges_of_unlike_sites_e": {"Pd1": -0.74, "Pd2": -0.77, "Pd3": -0.97}, "mean_basin_volumes_Å3": {"Sr": 17.5, "Pd": 21.8, "Si": 15.4}}, "ground_state": {"method": "r²SCAN", "program": "our DFT code", "energy_above_hull_meV_per_atom": 41, "magnetic_order": "none"}, "run_times": {"this_property": ["Our DFT code, r²SCAN single point with Bader charges (20 atoms, 256 k-points): 27 s on 16 vCPUs (AMD EPYC)."]}}